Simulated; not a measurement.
{"formula": "Sr8InGa2", "space_group": "C2/m", "property": "Bader charges", "method": {"name": "r²SCAN, with Bader's analysis of the density", "program": "our DFT code", "known_error": "In our tests on over 100 crystals, our DFT code's and VASP's mean charges of an element differed by 0.01 e in the median, and by about 0.3 e at most, in perchlorates, where our DFT code's match a calculation with all the electrons."}, "notes": ["Sites are numbered by element in the order of the structure's list, and are given only where an element's atoms differ by 0.05 e or more.", "A Bader charge is not an oxidation state: in a salt it's usually smaller, and in an alloy it also counts how the atoms share the space.", "Our own script averages the atoms' charges, and gives any maximum of the density on a bond between two like atoms of a non-metal or metalloid to those atoms."], "caution": "Some of these results are doubtful; see the notes after them.", "values": {"mean_charges_e": null}, "structure": {"cell": {"a": 20.138, "b": 5.698, "c": 8.022, "beta": 109.66}, "sites": [["Sr", "4i", 0.0983, 0, 0.4563], ["Sr", "4i", 0.1727, 0, 0.9649], ["Sr", "4i", 0.2999, 0, 0.6863], ["Sr", "4i", 0.4665, 0, 0.2108], ["In", "2a", 0, 0, 0], ["Ga", "4i", 0.3178, 0, 0.3019]], "relaxed_in": "r²SCAN", "starting_structure": "a calculated one from the Alexandria database"}, "ground_state": {"method": "r²SCAN", "program": "our DFT code", "energy_above_hull_meV_per_atom": 14, "magnetic_order": "ferromagnetic"}, "notes_on_the_results": {"notes": ["A run for this analysis departs from the ground state's: a moment differs by 0.98 μB. So one of the two isn't converged, or they are in different states. For that reason its figures, which follow, don't count as the crystal's values.", "Bader charges, in e, as each element's mean: Sr +1.08, In −2.98 and Ga −2.84.", "Where an element's atoms differ, their charges by site are: Sr1 +0.96, Sr2 +1.16, Sr3 +1.07 and Sr4 +1.14.", "The atoms' regions have mean volumes, in Å³, of: Sr 28.0, In 78.5 and Ga 65.7.", "The remaining notes are on the crystal's structure and ground state.", "DFT often gives a metal weak moments that the real one lacks, so this one's may not be real."]}, "run_times": {"this_property": ["Our DFT code, r²SCAN single point with Bader charges, 2 runs (11 atoms, 240 k-points, spin-polarised): 1.8 to 1.9 min each on 16 vCPUs (AMD EPYC)."]}}